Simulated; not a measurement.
{"formula": "Ba2Pt3CuSb4", "space_group": "P-4m2", "property": "plasma frequency and Fermi velocity", "method": {"name": "r²SCAN", "program": "The DFT code and BoltzTraP2 26.3.1", "known_error": "In our tests on 28 metals, its plasma frequencies missed the measured ones by 13% in the median and were mostly too high, most of all in the magnets Fe and FeSn, at 1.7 and 2.6 times the measured."}, "notes": ["BoltzTraP2 interpolated the bands from 550 irreducible k-points. The sums over the Fermi surface are at 300 K, without spin–orbit coupling. The plasma frequency is Drude's, unscreened. All electrons are taken to have one mean free path λ, which isn't calculated. Correlations that make electrons heavier are left out."], "structure": {"cell": {"a": 4.764, "c": 10.669}, "sites": [["Ba", "2g", 0, 0.5, 0.2425], ["Pt", "1a", 0, 0, 0], ["Pt", "2g", 0, 0.5, 0.6197], ["Cu", "1b", 0.5, 0.5, 0], ["Sb", "1c", 0.5, 0.5, 0.5], ["Sb", "1d", 0, 0, 0.5], ["Sb", "2g", 0, 0.5, 0.8757]], "relaxed_in": "r²SCAN", "starting_structure": "a calculated one from the Alexandria database"}, "values": {"plasma_frequency_eV": 3.83, "rms_fermi_velocity_1e5_m_per_s": 5.16, "resistivity_times_mean_free_path_1e-16_ohm_m2": 19.8, "lowest_plasma_frequency_eV": 2.45, "highest_plasma_frequency_eV": 4.35, "resistivity_times_mean_free_path_along_best_axis_1e-16_ohm_m2": 15.4, "resistivity_times_mean_free_path_along_worst_axis_1e-16_ohm_m2": 45.0}, "ground_state": {"method": "r²SCAN", "program": "dft", "energy_above_hull_meV_per_atom": 8, "magnetic_order": "none"}, "notes_on_the_results": {"notes": ["The plasma frequency is 4.35 eV in the ab plane and 2.45 along c, with a root mean square of 3.83. On their own k-mesh, these sums have 0.51 states per eV and atom at the Fermi level.", "The resistivity times λ is 15.4 × 10⁻¹⁶ Ω m² in the ab plane and 45.0 along c, with a harmonic mean of 19.8."]}, "run_times": {"this_property": ["r²SCAN single point with band energies (10 atoms, 192 k-points, bands at 40 k-points): 33 s on 4 vCPUs (AMD EPYC).", "r²SCAN single point with band energies, 6 runs (10 atoms, 192 k-points): from 16 s (bands at 98 k-points) to 40 s (bands at 550 k-points) on 16 vCPUs (AMD EPYC), summing to 3.0 min.", "BoltzTraP2, band interpolation and Boltzmann transport, 4 runs (10 atoms, 5 bands): from 3 s (40 irreducible k-points) to 8 s (550 irreducible k-points) on 4 vCPUs (Intel Xeon), summing to 24 s.", "Together these used 52 vCPU-minutes."]}}